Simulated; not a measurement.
{"formula": "CoCr2O4", "space_group": "Fd-3m", "property": "electronic permittivity and Born charges", "method": {"name": "HSE06 perturbation theory, with the ions held, on the structure from r²SCAN+U (U = 2.3 eV on Co and 1 eV on Cr), in its magnetic order", "program": "dft", "known_error": "In our tests of HSE06 on 15 magnetic insulators, beside four in which it gave no value or didn't finish, the electronic permittivity was typically 6% from the measured one, and no crystal's mean error was much over 10%, except in two compounds of Eu, whose values were 20 and 51% too high."}, "notes": ["The indices and the reflectance, at normal incidence, hold well below the gap and above the vibrations, and the polarisability is by Clausius and Mossotti's relation.", "Tensors have x along a and y in the plane of a and b, and a Born tensor is that of the atom at its site's listed position, with a row for each direction of the field.", "The structure's stability wasn't tested in HSE06.", "The remaining notes are on the crystal's structure and ground state.", "In our tests on oxides, the gap in r²SCAN with a U missed measured ones by 0.5 eV on average, and was about as often too wide as too narrow.", "r²SCAN+U can choose the wrong magnetic order, or give one to a crystal that really has none."], "structure": {"origin_choice": 2, "cell": {"a": 8.351}, "sites": [["Co", "8a", 0.125, 0.125, 0.125], ["Cr", "16d", 0.5, 0.5, 0.5], ["O", "32e", 0.2619, 0.2619, 0.2619]], "relaxed_in": "r²SCAN+U (U = 2.3 eV on Co and 1 eV on Cr)", "starting_structure": "a measured one from the Crystallography Open Database"}, "values": {"electronic_permittivity": 4.7, "refractive_index": 2.17, "principal_refractive_indices": [2.167, 2.167, 2.167], "birefringence": 0.0, "reflectance_below_the_gap": 0.136, "electronic_polarisability_Å3_per_formula_unit": 9.59, "electronic_permittivity_tensor": [[4.7, 0, 0], [0, 4.7, 0], [0, 0, 4.7]], "born_charges_e": [{"site": "Co", "mean": 2.34}, {"site": "Cr", "mean": 3.16, "tensor": [[3.16, 0.5, 0.5], [0.5, 3.16, 0.5], [0.5, 0.5, 3.16]]}, {"site": "O", "mean": -2.16, "tensor": [[-2.16, -0.04, -0.04], [-0.04, -2.16, -0.04], [-0.04, -0.04, -2.16]]}]}, "ground_state": {"method": "r²SCAN+U", "program": "dft", "energy_above_hull_meV_per_atom": 0, "magnetic_order": "ferrimagnetic"}, "run_times": {"this_property": ["HSE06 single point (14 atoms, 3×3×3 k-mesh, spin-polarised): 16 s on 16 vCPUs (AMD EPYC).", "HSE06 DFPT permittivity and Born charges with their ground state (14 atoms, 3×3×3 k-mesh, spin-polarised): 98 s on 16 vCPUs (Intel Xeon).", "Together these used 30 vCPU-minutes."]}}